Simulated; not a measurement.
{"material": "amorphous Er₀.₆Al₀.₄O₁.₅ on 4H-SiC", "family": "amorphous insulators on GaN and silicon carbide", "design": {"channel": "4H-SiC", "host": "Er", "guest": "Al", "share": 0.4, "nitrogen": 0}, "what": "one periodic stack of amorphous Er₀.₆Al₀.₄O₁.₅ and 4H-SiC(0001), with two interfaces", "formula": "Al16Er24C120H24O72Si120", "method": "Quenched from the melt with the learned potential PET-MAD, and partly relaxed in r²SCAN (our DFT code) with the channel's inner planes held. The barriers use this stack's line-up, HSE06 edges for the channel, and dielectric-dependent PBE0 edges for the vibrating glass. The channel is two mirrored halves, whose backs are capped with hydrogen and face each other across a gap.", "check_against_measurements": {"summary": "Barriers for holes were compared with 18 photoemission values from three groups, mostly of simple oxides on GaN. A change of insulator within one group's values was 0.63 eV off, against 1.03 eV for predicting no change, but among the metal oxides alone it was hardly better than predicting no change. Barriers for electrons failed the same check (1.6 eV off, no better than no change), and oxynitrides, the interface's own dipole and the other properties are unchecked.", "properties": {"barrier for holes": {"bar": "missed, with an error in a change of 0.63 eV, where 0.5 was allowed and predicting no change gives 1.03", "least_change_taken_as_resolved": "0.65 eV"}}, "failed": {"barrier for electrons": "an error in a change of 1.63 eV, against a bar of 0.50 and 1.60 for predicting no change"}}, "known_limit": "Against 12 measured cases on GaN and SiC, ten of this method's conduction edges were within about 0.8 eV, as often high as low. MgO's was about 3 eV too low, and that of an oxide of Al and Ti 1.5 eV too high. So a change in the barrier for electrons between insulators was no better than predicting none. Where our DFT code holds a lanthanide's 4f shell in the core, it uses pslibrary's PAW files with an added f projector. That projector was set by agreement with VASP, so a repeat in VASP isn't wholly independent.", "caveats": ["The learned potential treated Er as Y. DFT has Er with its 4f shell in the core, so the edges leave out any 4f levels.", "By our own rule, a cell is partly crystallised if its cations' strongest Bragg peak is over half a perfect crystal's. Glassy ones have 0.15 to 0.4 of it, and some lie between.", "The hybrid's gaps of these glasses can miss those of real films by about 2 eV either way. Silica's is 9.9 eV against a measured 8.9 (Afanas'ev and Stesmans, 2000), and MgO's barriers on GaN are 2.3 eV for holes and 0.1 for electrons, against a measured 1.2 and 2.8 (Supardan and colleagues, 2019)."], "quench_ps": 13.8, "partly_crystallised": false, "strongest_bragg_peak_of_the_cations": 0.23, "barriers_ev": {"electrons": 0.914, "holes": 2.292}, "r2scan_gap_at_one_k_point_ev": 2.905, "largest_force_left_ev_angstrom": 0.105, "structure_from_learned_potential": {"lattice_angstrom": [[9.228, 5.328, 0.0], [-9.228, 5.328, 0.0], [0.0, 0.0, 45.179]], "sites_fractional": [["Si", 0.0015, 0.5029, 0.607], ["Si", 0.1674, 0.8387, 0.6073], ["Si", 0.0037, 0.001, 0.6049], ["Si", 0.1716, 0.3356, 0.6073], ["Si", 0.3341, 0.6729, 0.6077], ["Si", 0.3335, 0.1693, 0.6077], ["Si", 0.5041, 0.5058, 0.6062], ["Si", 0.6683, 0.8345, 0.6068], ["Si", 0.4982, 0.0008, 0.6033], ["Si", 0.6685, 0.3339, 0.6067], ["Si", 0.8298, 0.6663, 0.6073], ["Si", 0.8322, 0.1678, 0.6063], ["C", 0.1672, 0.6706, 0.5934], ["C", 0.3323, 0.0034, 0.5921], ["C", 0.1697, 0.1695, 0.5923], ["C", 0.3355, 0.5049, 0.5934], ["C", 0.5017, 0.8344, 0.5927], ["C", 0.5012, 0.335, 0.5939], ["C", 0.6683, 0.67, 0.592], ["C", 0.8347, 0.0022, 0.5932], ["C", 0.6678, 0.1688, 0.5918], ["C", 0.8335, 0.5011, 0.5934], ["C", 0.9983, 0.8312, 0.5928], ["C", 0.0016, 0.3345, 0.5939], ["Si", 0.1667, 0.6674, 0.5512], ["Si", 0.3325, 0.0007, 0.5505], ["Si", 0.1676, 0.1675, 0.5507], ["Si", 0.3336, 0.5011, 0.5513], ["Si", 0.5, 0.8326, 0.5507], ["Si", 0.4999, 0.3332, 0.5512], ["Si", 0.667, 0.6674, 0.5506], ["Si", 0.8334, 0.0003, 0.5509], ["Si", 0.6672, 0.1675, 0.5503], ["Si", 0.8333, 0.5003, 0.5511], ["Si", 0.9995, 0.8323, 0.5509], ["Si", 0.0004, 0.3335, 0.5513], ["C", 0.1667, 0.5, 0.537], ["C", 0.3333, 0.8333, 0.537], ["C", 0.1667, 1.0, 0.537], ["C", 0.3333, 0.3333, 0.537], ["C", 0.5, 0.6667, 0.537], ["C", 0.5, 0.1667, 0.537], ["C", 0.6667, 0.5, 0.537], ["C", 0.8333, 0.8333, 0.537], ["C", 0.6667, 1.0, 0.537], ["C", 0.8333, 0.3333, 0.537], ["C", 0.0, 0.6667, 0.537], ["C", 0.0, 0.1667, 0.537], ["Si", 0.1667, 0.5, 0.4951], ["Si", 0.3333, 0.8333, 0.4951], ["Si", 0.1667, 1.0, 0.4951], ["Si", 0.3333, 0.3333, 0.4951], ["Si", 0.5, 0.6667, 0.4951], ["Si", 0.5, 0.1667, 0.4951], ["Si", 0.6667, 0.5, 0.4951], ["Si", 0.8333, 0.8333, 0.4951], ["Si", 0.6667, 1.0, 0.4951], ["Si", 0.8333, 0.3333, 0.4951], ["Si", 0.0, 0.6667, 0.4951], ["Si", 0.0, 0.1667, 0.4951], ["C", 0.1667, 0.6667, 0.4812], ["C", 0.3333, 0.0, 0.4812], ["C", 0.1667, 0.1667, 0.4812], ["C", 0.3333, 0.5, 0.4812], ["C", 0.5, 0.8333, 0.4812], ["C", 0.5, 0.3333, 0.4812], ["C", 0.6667, 0.6667, 0.4812], ["C", 0.8333, 0.0, 0.4812], ["C", 0.6667, 0.1667, 0.4812], ["C", 0.8333, 0.5, 0.4812], ["C", 0.0, 0.8333, 0.4812], ["C", 0.0, 0.3333, 0.4812], ["Si", 0.1667, 0.6667, 0.4394], ["Si", 0.3333, 0.0, 0.4394], ["Si", 0.1667, 0.1667, 0.4394], ["Si", 0.3333, 0.5, 0.4394], ["Si", 0.5, 0.8333, 0.4394], ["Si", 0.5, 0.3333, 0.4394], ["Si", 0.6667, 0.6667, 0.4394], ["Si", 0.8333, 0.0, 0.4394], ["Si", 0.6667, 0.1667, 0.4394], ["Si", 0.8333, 0.5, 0.4394], ["Si", 0.0, 0.8333, 0.4394], ["Si", 0.0, 0.3333, 0.4394], ["C", 1.0, 0.5, 0.4256], ["C", 0.1667, 0.8333, 0.4256], ["C", 0.0, 0.0, 0.4256], ["C", 0.1667, 0.3333, 0.4256], ["C", 0.3333, 0.6667, 0.4256], ["C", 0.3333, 0.1667, 0.4256], ["C", 0.5, 0.5, 0.4256], ["C", 0.6667, 0.8333, 0.4256], ["C", 0.5, 1.0, 0.4256], ["C", 0.6667, 0.3333, 0.4256], ["C", 0.8333, 0.6667, 0.4256], ["C", 0.8333, 0.1667, 0.4256], ["Si", 1.0, 0.5, 0.3836], ["Si", 0.1667, 0.8333, 0.3836], ["Si", 0.0, 0.0, 0.3836], ["Si", 0.1667, 0.3333, 0.3836], ["Si", 0.3333, 0.6667, 0.3836], ["Si", 0.3333, 0.1667, 0.3836], ["Si", 0.5, 0.5, 0.3836], ["Si", 0.6667, 0.8333, 0.3836], ["Si", 0.5, 1.0, 0.3836], ["Si", 0.6667, 0.3333, 0.3836], ["Si", 0.8333, 0.6667, 0.3836], ["Si", 0.8333, 0.1667, 0.3836], ["C", 0.1667, 0.6667, 0.3697], ["C", 0.3333, 0.0, 0.3697], ["C", 0.1667, 0.1667, 0.3697], ["C", 0.3333, 0.5, 0.3697], ["C", 0.5, 0.8333, 0.3697], ["C", 0.5, 0.3333, 0.3697], ["C", 0.6667, 0.6667, 0.3697], ["C", 0.8333, 0.0, 0.3697], ["C", 0.6667, 0.1667, 0.3697], ["C", 0.8333, 0.5, 0.3697], ["C", 0.0, 0.8333, 0.3697], ["C", 0.0, 0.3333, 0.3697], ["H", 0.1667, 0.6667, 0.346], ["H", 0.3333, 0.0, 0.346], ["H", 0.1667, 0.1667, 0.346], ["H", 0.3333, 0.5, 0.346], ["H", 0.5, 0.8333, 0.346], ["H", 0.5, 0.3333, 0.346], ["H", 0.6667, 0.6667, 0.346], ["H", 0.8333, 0.0, 0.346], ["H", 0.6667, 0.1667, 0.346], ["H", 0.8333, 0.5, 0.346], ["H", 0.0, 0.8333, 0.346], ["H", 0.0, 0.3333, 0.346], ["Si", 0.994, 0.5014, 0.9998], ["Si", 0.1623, 0.8363, 0.0005], ["Si", 0.9975, 0.9976, 0.0016], ["Si", 0.1675, 0.342, 0.9995], ["Si", 0.3296, 0.6661, 0.9995], ["Si", 0.3304, 0.173, 0.9973], ["Si", 0.5021, 0.5042, 0.9981], ["Si", 0.6704, 0.8408, 0.0009], ["Si", 0.4989, 0.9992, 0.9995], ["Si", 0.6623, 0.3332, 0.9992], ["Si", 0.828, 0.6655, 0.0011], ["Si", 0.8406, 0.1663, 0.9999], ["C", 0.1647, 0.6691, 0.0133], ["C", 0.3325, 0.0048, 0.0122], ["C", 0.1647, 0.1705, 0.0127], ["C", 0.335, 0.5033, 0.0132], ["C", 0.4975, 0.8329, 0.0135], ["C", 0.4969, 0.3352, 0.0128], ["C", 0.6638, 0.6692, 0.014], ["C", 0.8356, 0.0023, 0.0156], ["C", 0.6689, 0.1669, 0.0123], ["C", 0.8278, 0.4988, 0.0142], ["C", 0.9973, 0.8322, 0.0151], ["C", 0.0008, 0.3374, 0.0136], ["Si", 0.1664, 0.6672, 0.0555], ["Si", 0.3334, 0.0015, 0.0551], ["Si", 0.1668, 0.1678, 0.0553], ["Si", 0.334, 0.5007, 0.0554], ["Si", 0.4993, 0.833, 0.0556], ["Si", 0.4992, 0.3337, 0.0551], ["Si", 0.6657, 0.6667, 0.0557], ["Si", 0.8337, 0.0004, 0.0565], ["Si", 0.6673, 0.1668, 0.0551], ["Si", 0.8321, 0.4995, 0.0558], ["Si", 0.9995, 0.8328, 0.0563], ["Si", 0.0002, 0.3339, 0.0556], ["C", 0.1667, 0.5, 0.0695], ["C", 0.3333, 0.8333, 0.0695], ["C", 0.1667, 1.0, 0.0695], ["C", 0.3333, 0.3333, 0.0695], ["C", 0.5, 0.6667, 0.0695], ["C", 0.5, 0.1667, 0.0695], ["C", 0.6667, 0.5, 0.0695], ["C", 0.8333, 0.8333, 0.0695], ["C", 0.6667, 1.0, 0.0695], ["C", 0.8333, 0.3333, 0.0695], ["C", 0.0, 0.6667, 0.0695], ["C", 0.0, 0.1667, 0.0695], ["Si", 0.1667, 0.5, 0.1115], ["Si", 0.3333, 0.8333, 0.1115], ["Si", 0.1667, 1.0, 0.1115], ["Si", 0.3333, 0.3333, 0.1115], ["Si", 0.5, 0.6667, 0.1115], ["Si", 0.5, 0.1667, 0.1115], ["Si", 0.6667, 0.5, 0.1115], ["Si", 0.8333, 0.8333, 0.1115], ["Si", 0.6667, 1.0, 0.1115], ["Si", 0.8333, 0.3333, 0.1115], ["Si", 0.0, 0.6667, 0.1115], ["Si", 0.0, 0.1667, 0.1115], ["C", 0.1667, 0.6667, 0.1254], ["C", 0.3333, 0.0, 0.1254], ["C", 0.1667, 0.1667, 0.1254], ["C", 0.3333, 0.5, 0.1254], ["C", 0.5, 0.8333, 0.1254], ["C", 0.5, 0.3333, 0.1254], ["C", 0.6667, 0.6667, 0.1254], ["C", 0.8333, 0.0, 0.1254], ["C", 0.6667, 0.1667, 0.1254], ["C", 0.8333, 0.5, 0.1254], ["C", 0.0, 0.8333, 0.1254], ["C", 0.0, 0.3333, 0.1254], ["Si", 0.1667, 0.6667, 0.1672], ["Si", 0.3333, 0.0, 0.1672], ["Si", 0.1667, 0.1667, 0.1672], ["Si", 0.3333, 0.5, 0.1672], ["Si", 0.5, 0.8333, 0.1672], ["Si", 0.5, 0.3333, 0.1672], ["Si", 0.6667, 0.6667, 0.1672], ["Si", 0.8333, 0.0, 0.1672], ["Si", 0.6667, 0.1667, 0.1672], ["Si", 0.8333, 0.5, 0.1672], ["Si", 0.0, 0.8333, 0.1672], ["Si", 0.0, 0.3333, 0.1672], ["C", 1.0, 0.5, 0.181], ["C", 0.1667, 0.8333, 0.181], ["C", 0.0, 0.0, 0.181], ["C", 0.1667, 0.3333, 0.181], ["C", 0.3333, 0.6667, 0.181], ["C", 0.3333, 0.1667, 0.181], ["C", 0.5, 0.5, 0.181], ["C", 0.6667, 0.8333, 0.181], ["C", 0.5, 1.0, 0.181], ["C", 0.6667, 0.3333, 0.181], ["C", 0.8333, 0.6667, 0.181], ["C", 0.8333, 0.1667, 0.181], ["Si", 1.0, 0.5, 0.2229], ["Si", 0.1667, 0.8333, 0.2229], ["Si", 0.0, 0.0, 0.2229], ["Si", 0.1667, 0.3333, 0.2229], ["Si", 0.3333, 0.6667, 0.2229], ["Si", 0.3333, 0.1667, 0.2229], ["Si", 0.5, 0.5, 0.2229], ["Si", 0.6667, 0.8333, 0.2229], ["Si", 0.5, 1.0, 0.2229], ["Si", 0.6667, 0.3333, 0.2229], ["Si", 0.8333, 0.6667, 0.2229], ["Si", 0.8333, 0.1667, 0.2229], ["C", 0.1667, 0.6667, 0.2369], ["C", 0.3333, 0.0, 0.2369], ["C", 0.1667, 0.1667, 0.2369], ["C", 0.3333, 0.5, 0.2369], ["C", 0.5, 0.8333, 0.2369], ["C", 0.5, 0.3333, 0.2369], ["C", 0.6667, 0.6667, 0.2369], ["C", 0.8333, 0.0, 0.2369], ["C", 0.6667, 0.1667, 0.2369], ["C", 0.8333, 0.5, 0.2369], ["C", 0.0, 0.8333, 0.2369], ["C", 0.0, 0.3333, 0.2369], ["H", 0.1667, 0.6667, 0.2606], ["H", 0.3333, 0.0, 0.2606], ["H", 0.1667, 0.1667, 0.2606], ["H", 0.3333, 0.5, 0.2606], ["H", 0.5, 0.8333, 0.2606], ["H", 0.5, 0.3333, 0.2606], ["H", 0.6667, 0.6667, 0.2606], ["H", 0.8333, 0.0, 0.2606], ["H", 0.6667, 0.1667, 0.2606], ["H", 0.8333, 0.5, 0.2606], ["H", 0.0, 0.8333, 0.2606], ["H", 0.0, 0.3333, 0.2606], ["O", 0.9397, 0.248, 0.8565], ["O", 0.9227, 0.9589, 0.8618], ["Er", 0.0512, 0.4878, 0.8623], ["Er", 0.0553, 0.2689, 0.7319], ["Al", 0.67, 0.6868, 0.6666], ["O", 0.5434, 0.0977, 0.8515], ["O", 0.2734, 0.6885, 0.7088], ["Er", 0.8649, 0.7235, 0.8785], ["Er", 0.8674, 0.4577, 0.7806], ["O", 0.6796, 0.3308, 0.8116], ["O", 0.8082, 0.653, 0.6438], ["O", 0.3188, 0.1895, 0.9606], ["Al", 0.9615, 0.5224, 0.9277], ["Al", 0.5322, 0.251, 0.8375], ["O", 0.7806, 0.5845, 0.7572], ["Er", 0.4492, 0.4983, 0.862], ["O", 0.2385, 0.0273, 0.8651], ["Er", 0.5483, 0.3612, 0.9213], ["O", 0.6367, 0.4272, 0.6984], ["Al", 0.9721, 0.8076, 0.9452], ["O", 0.5107, 0.5118, 0.9614], ["O", 0.6777, 0.8308, 0.6434], ["O", 0.3141, 0.379, 0.9129], ["O", 0.0176, 0.0014, 0.6407], ["O", 0.478, 0.3059, 0.869], ["Er", 0.1275, 0.1541, 0.8715], ["O", 0.3286, 0.6885, 0.6439], ["O", 0.5529, 0.8196, 0.8543], ["O", 0.4797, 0.1232, 0.9136], ["O", 0.8503, 0.0909, 0.7163], ["O", 0.2831, 0.5726, 0.8589], ["Al", 0.4045, 0.0501, 0.8792], ["O", 0.2569, 0.4034, 0.7057], ["O", 0.4185, 0.6795, 0.9118], ["O", 0.6345, 0.2941, 0.7519], ["O", 0.1879, 0.2761, 0.8307], ["Al", 0.396, 0.7394, 0.8758], ["O", 0.2488, 0.4904, 0.7703], ["O", 0.4847, 0.4731, 0.8174], ["Al", 0.8806, 0.8987, 0.8244], ["O", 0.2276, 0.9636, 0.6966], ["O", 0.819, 0.806, 0.6918], ["O", 0.7462, 0.0234, 0.9124], ["O", 0.7929, 0.9999, 0.8143], ["O", 0.039, 0.4698, 0.8117], ["O", 0.085, 0.625, 0.7618], ["Er", 0.5344, 0.8714, 0.8058], ["O", 0.1866, 0.3415, 0.6432], ["Er", 0.0073, 0.8833, 0.7204], ["Er", 0.6906, 0.1704, 0.9364], ["O", 0.0815, 0.0843, 0.6933], ["O", 0.8253, 0.6703, 0.9652], ["Er", 0.3093, 0.3116, 0.7896], ["O", 0.4956, 0.989, 0.9632], ["O", 0.0258, 0.9085, 0.8051], ["O", 0.9834, 0.4976, 0.9646], ["O", 0.3392, 0.8605, 0.8861], ["O", 0.637, 0.5749, 0.8957], ["O", 0.7593, 0.7146, 0.8316], ["O", 0.1476, 0.8412, 0.9636], ["Al", 0.1881, 0.5939, 0.7894], ["O", 0.0155, 0.6753, 0.853], ["O", 0.5226, 0.5202, 0.6422], ["Er", 0.4133, 0.3748, 0.6793], ["O", 0.6745, 0.3192, 0.6437], ["O", 0.4052, 0.1707, 0.8054], ["Er", 0.9822, 0.2294, 0.8064], ["Al", 0.6339, 0.4473, 0.7367], ["Er", 0.3172, 0.838, 0.9349], ["Al", 0.2647, 0.516, 0.9317], ["Er", 0.6916, 0.1244, 0.7363], ["O", 0.0012, 0.5035, 0.6433], ["O", 0.7971, 0.3875, 0.9114], ["Al", 0.5565, 0.199, 0.7849], ["O", 0.1176, 0.519, 0.9128], ["O", 0.9913, 0.9793, 0.9653], ["Al", 0.0945, 0.6162, 0.7236], ["O", 0.8078, 0.1566, 0.6434], ["O", 0.528, 0.6136, 0.6931], ["Er", 0.6232, 0.7057, 0.9325], ["O", 0.9982, 0.7, 0.9174], ["O", 0.8578, 0.1544, 0.9638], ["O", 0.5605, 0.7497, 0.771], ["O", 0.4853, 0.4497, 0.7527], ["Er", 0.1716, 0.8652, 0.8286], ["O", 0.0964, 0.1778, 0.7695], ["O", 0.5823, 0.0766, 0.6925], ["Er", 0.8512, 0.518, 0.6761], ["Er", 0.7468, 0.0422, 0.8652], ["Er", 0.3521, 0.8782, 0.6771], ["Al", 0.8808, 0.0184, 0.9376], ["Er", 0.1778, 0.4998, 0.6716], ["O", 0.5604, 0.0429, 0.7766], ["Er", 0.6499, 0.6249, 0.7901], ["O", 0.317, 0.657, 0.9626], ["O", 0.8873, 0.2771, 0.7642], ["O", 0.0552, 0.135, 0.9189], ["Er", 0.8659, 0.0153, 0.6733], ["O", 0.1788, 0.8668, 0.6433], ["O", 1.0, 0.4423, 0.7057], ["Al", 0.6469, 0.1512, 0.6578], ["O", 0.5003, 0.0082, 0.6395], ["O", 0.9988, 0.6885, 0.7063], ["O", 0.2941, 0.7645, 0.8064], ["O", 0.3246, 0.1691, 0.645], ["Al", 0.2084, 0.2395, 0.9402], ["O", 0.1814, 0.3615, 0.9624], ["O", 0.6477, 0.3234, 0.9632], ["Al", 0.1667, 0.0216, 0.6645], ["O", 0.8595, 0.8467, 0.9203], ["O", 0.6915, 0.8675, 0.9655], ["Er", 0.4161, 0.6055, 0.7341]]}, "structure_after_r2scan": {"lattice_angstrom": [[9.228, 5.328, 0.0], [-9.228, 5.328, 0.0], [0.0, 0.0, 45.179]], "sites_fractional": [["Si", 0.0007, 0.5013, 0.6077], ["Si", 0.1676, 0.837, 0.6073], ["Si", 0.0039, 0.9993, 0.605], ["Si", 0.1698, 0.3337, 0.6075], ["Si", 0.333, 0.6703, 0.6082], ["Si", 0.3333, 0.1682, 0.6078], ["Si", 0.5032, 0.5038, 0.6066], ["Si", 0.668, 0.8323, 0.6072], ["Si", 0.4972, 0.9989, 0.6041], ["Si", 0.6683, 0.331, 0.6074], ["Si", 0.8292, 0.6635, 0.6078], ["Si", 0.8309, 0.1651, 0.6068], ["C", 0.1666, 0.6686, 0.5936], ["C", 0.3323, 0.0022, 0.5923], ["C", 0.1691, 0.1682, 0.5924], ["C", 0.3348, 0.503, 0.5937], ["C", 0.5011, 0.8328, 0.5932], ["C", 0.5015, 0.3339, 0.5943], ["C", 0.6679, 0.668, 0.5924], ["C", 0.8346, 0.0003, 0.5934], ["C", 0.6666, 0.1662, 0.5921], ["C", 0.833, 0.499, 0.5938], ["C", 0.9979, 0.8292, 0.593], ["C", 1.0, 0.3329, 0.5942], ["Si", 0.1665, 0.667, 0.5514], ["Si", 0.3325, 0.0006, 0.5507], ["Si", 0.1676, 0.1673, 0.5509], ["Si", 0.3336, 0.5009, 0.5515], ["Si", 0.5, 0.8323, 0.5511], ["Si", 0.5, 0.3329, 0.5515], ["Si", 0.667, 0.6671, 0.5509], ["Si", 0.8333, 0.0, 0.5511], ["Si", 0.6669, 0.167, 0.5506], ["Si", 0.8332, 0.4999, 0.5514], ["Si", 0.9993, 0.8316, 0.5511], ["Si", 0.9999, 0.3331, 0.5515], ["C", 0.1667, 0.5, 0.537], ["C", 0.3333, 0.8333, 0.537], ["C", 0.1667, 1.0, 0.537], ["C", 0.3333, 0.3333, 0.537], ["C", 0.5, 0.6667, 0.537], ["C", 0.5, 0.1667, 0.537], ["C", 0.6667, 0.5, 0.537], ["C", 0.8333, 0.8333, 0.537], ["C", 0.6667, 1.0, 0.537], ["C", 0.8333, 0.3333, 0.537], ["C", 0.0, 0.6667, 0.537], ["C", 0.0, 0.1667, 0.537], ["Si", 0.1667, 0.5, 0.4951], ["Si", 0.3333, 0.8333, 0.4951], ["Si", 0.1667, 1.0, 0.4951], ["Si", 0.3333, 0.3333, 0.4951], ["Si", 0.5, 0.6667, 0.4951], ["Si", 0.5, 0.1667, 0.4951], ["Si", 0.6667, 0.5, 0.4951], ["Si", 0.8333, 0.8333, 0.4951], ["Si", 0.6667, 1.0, 0.4951], ["Si", 0.8333, 0.3333, 0.4951], ["Si", 0.0, 0.6667, 0.4951], ["Si", 0.0, 0.1667, 0.4951], ["C", 0.1667, 0.6667, 0.4812], ["C", 0.3333, 0.0, 0.4812], ["C", 0.1667, 0.1667, 0.4812], ["C", 0.3333, 0.5, 0.4812], ["C", 0.5, 0.8333, 0.4812], ["C", 0.5, 0.3333, 0.4812], ["C", 0.6667, 0.6667, 0.4812], ["C", 0.8333, 0.0, 0.4812], ["C", 0.6667, 0.1667, 0.4812], ["C", 0.8333, 0.5, 0.4812], ["C", 0.0, 0.8333, 0.4812], ["C", 0.0, 0.3333, 0.4812], ["Si", 0.1667, 0.6667, 0.4394], ["Si", 0.3333, 0.0, 0.4394], ["Si", 0.1667, 0.1667, 0.4394], ["Si", 0.3333, 0.5, 0.4394], ["Si", 0.5, 0.8333, 0.4394], ["Si", 0.5, 0.3333, 0.4394], ["Si", 0.6667, 0.6667, 0.4394], ["Si", 0.8333, 0.0, 0.4394], ["Si", 0.6667, 0.1667, 0.4394], ["Si", 0.8333, 0.5, 0.4394], ["Si", 0.0, 0.8333, 0.4394], ["Si", 0.0, 0.3333, 0.4394], ["C", 1.0, 0.5, 0.4256], ["C", 0.1667, 0.8333, 0.4256], ["C", 0.0, 0.0, 0.4256], ["C", 0.1667, 0.3333, 0.4256], ["C", 0.3333, 0.6667, 0.4256], ["C", 0.3333, 0.1667, 0.4256], ["C", 0.5, 0.5, 0.4256], ["C", 0.6667, 0.8333, 0.4256], ["C", 0.5, 1.0, 0.4256], ["C", 0.6667, 0.3333, 0.4256], ["C", 0.8333, 0.6667, 0.4256], ["C", 0.8333, 0.1667, 0.4256], ["Si", 1.0, 0.5, 0.3836], ["Si", 0.1667, 0.8333, 0.3836], ["Si", 0.0, 0.0, 0.3836], ["Si", 0.1667, 0.3333, 0.3836], ["Si", 0.3333, 0.6667, 0.3836], ["Si", 0.3333, 0.1667, 0.3836], ["Si", 0.5, 0.5, 0.3836], ["Si", 0.6667, 0.8333, 0.3836], ["Si", 0.5, 1.0, 0.3836], ["Si", 0.6667, 0.3333, 0.3836], ["Si", 0.8333, 0.6667, 0.3836], ["Si", 0.8333, 0.1667, 0.3836], ["C", 0.1667, 0.6667, 0.3697], ["C", 0.3333, 0.0, 0.3697], ["C", 0.1667, 0.1667, 0.3697], ["C", 0.3333, 0.5, 0.3697], ["C", 0.5, 0.8333, 0.3697], ["C", 0.5, 0.3333, 0.3697], ["C", 0.6667, 0.6667, 0.3697], ["C", 0.8333, 0.0, 0.3697], ["C", 0.6667, 0.1667, 0.3697], ["C", 0.8333, 0.5, 0.3697], ["C", 0.0, 0.8333, 0.3697], ["C", 0.0, 0.3333, 0.3697], ["H", 0.1667, 0.6667, 0.346], ["H", 0.3333, 0.0, 0.346], ["H", 0.1667, 0.1667, 0.346], ["H", 0.3333, 0.5, 0.346], ["H", 0.5, 0.8333, 0.346], ["H", 0.5, 0.3333, 0.346], ["H", 0.6667, 0.6667, 0.346], ["H", 0.8333, 0.0, 0.346], ["H", 0.6667, 0.1667, 0.346], ["H", 0.8333, 0.5, 0.346], ["H", 0.0, 0.8333, 0.346], ["H", 0.0, 0.3333, 0.346], ["Si", 0.9948, 0.4983, 0.9996], ["Si", 0.1636, 0.8335, 0.0003], ["Si", 0.9987, 0.9969, 0.0013], ["Si", 0.1664, 0.3375, 0.0002], ["Si", 0.3309, 0.6626, 0.0001], ["Si", 0.3302, 0.1691, 0.9976], ["Si", 0.5004, 0.5001, 0.999], ["Si", 0.6716, 0.8384, 0.0002], ["Si", 0.5002, 0.9975, 0.9988], ["Si", 0.6626, 0.3308, 0.9975], ["Si", 0.8284, 0.6636, 0.0014], ["Si", 0.8383, 0.1638, 0.999], ["C", 0.1651, 0.6665, 0.0133], ["C", 0.3332, 0.0021, 0.012], ["C", 0.1652, 0.1678, 0.0131], ["C", 0.334, 0.4995, 0.0138], ["C", 0.4992, 0.8315, 0.0132], ["C", 0.4979, 0.3319, 0.0125], ["C", 0.6639, 0.667, 0.014], ["C", 0.8357, 0.0007, 0.015], ["C", 0.6684, 0.1658, 0.0118], ["C", 0.8281, 0.4963, 0.0136], ["C", 0.9984, 0.8311, 0.0147], ["C", 0.9995, 0.3338, 0.0135], ["Si", 0.1663, 0.6667, 0.0554], ["Si", 0.3336, 0.0009, 0.0549], ["Si", 0.1667, 0.1671, 0.0554], ["Si", 0.3337, 0.5, 0.0556], ["Si", 0.4998, 0.8327, 0.0553], ["Si", 0.4996, 0.3329, 0.0549], ["Si", 0.6656, 0.6664, 0.0557], ["Si", 0.8338, 0.0003, 0.0561], ["Si", 0.6673, 0.1667, 0.0547], ["Si", 0.8317, 0.4986, 0.0554], ["Si", 0.9997, 0.8327, 0.0561], ["Si", 0.9996, 0.3331, 0.0554], ["C", 0.1667, 0.5, 0.0695], ["C", 0.3333, 0.8333, 0.0695], ["C", 0.1667, 1.0, 0.0695], ["C", 0.3333, 0.3333, 0.0695], ["C", 0.5, 0.6667, 0.0695], ["C", 0.5, 0.1667, 0.0695], ["C", 0.6667, 0.5, 0.0695], ["C", 0.8333, 0.8333, 0.0695], ["C", 0.6667, 1.0, 0.0695], ["C", 0.8333, 0.3333, 0.0695], ["C", 0.0, 0.6667, 0.0695], ["C", 0.0, 0.1667, 0.0695], ["Si", 0.1667, 0.5, 0.1115], ["Si", 0.3333, 0.8333, 0.1115], ["Si", 0.1667, 1.0, 0.1115], ["Si", 0.3333, 0.3333, 0.1115], ["Si", 0.5, 0.6667, 0.1115], ["Si", 0.5, 0.1667, 0.1115], ["Si", 0.6667, 0.5, 0.1115], ["Si", 0.8333, 0.8333, 0.1115], ["Si", 0.6667, 1.0, 0.1115], ["Si", 0.8333, 0.3333, 0.1115], ["Si", 0.0, 0.6667, 0.1115], ["Si", 0.0, 0.1667, 0.1115], ["C", 0.1667, 0.6667, 0.1254], ["C", 0.3333, 0.0, 0.1254], ["C", 0.1667, 0.1667, 0.1254], ["C", 0.3333, 0.5, 0.1254], ["C", 0.5, 0.8333, 0.1254], ["C", 0.5, 0.3333, 0.1254], ["C", 0.6667, 0.6667, 0.1254], ["C", 0.8333, 0.0, 0.1254], ["C", 0.6667, 0.1667, 0.1254], ["C", 0.8333, 0.5, 0.1254], ["C", 0.0, 0.8333, 0.1254], ["C", 0.0, 0.3333, 0.1254], ["Si", 0.1667, 0.6667, 0.1672], ["Si", 0.3333, 0.0, 0.1672], ["Si", 0.1667, 0.1667, 0.1672], ["Si", 0.3333, 0.5, 0.1672], ["Si", 0.5, 0.8333, 0.1672], ["Si", 0.5, 0.3333, 0.1672], ["Si", 0.6667, 0.6667, 0.1672], ["Si", 0.8333, 0.0, 0.1672], ["Si", 0.6667, 0.1667, 0.1672], ["Si", 0.8333, 0.5, 0.1672], ["Si", 0.0, 0.8333, 0.1672], ["Si", 0.0, 0.3333, 0.1672], ["C", 1.0, 0.5, 0.181], ["C", 0.1667, 0.8333, 0.181], ["C", 0.0, 0.0, 0.181], ["C", 0.1667, 0.3333, 0.181], ["C", 0.3333, 0.6667, 0.181], ["C", 0.3333, 0.1667, 0.181], ["C", 0.5, 0.5, 0.181], ["C", 0.6667, 0.8333, 0.181], ["C", 0.5, 1.0, 0.181], ["C", 0.6667, 0.3333, 0.181], ["C", 0.8333, 0.6667, 0.181], ["C", 0.8333, 0.1667, 0.181], ["Si", 1.0, 0.5, 0.2229], ["Si", 0.1667, 0.8333, 0.2229], ["Si", 0.0, 0.0, 0.2229], ["Si", 0.1667, 0.3333, 0.2229], ["Si", 0.3333, 0.6667, 0.2229], ["Si", 0.3333, 0.1667, 0.2229], ["Si", 0.5, 0.5, 0.2229], ["Si", 0.6667, 0.8333, 0.2229], ["Si", 0.5, 1.0, 0.2229], ["Si", 0.6667, 0.3333, 0.2229], ["Si", 0.8333, 0.6667, 0.2229], ["Si", 0.8333, 0.1667, 0.2229], ["C", 0.1667, 0.6667, 0.2369], ["C", 0.3333, 0.0, 0.2369], ["C", 0.1667, 0.1667, 0.2369], ["C", 0.3333, 0.5, 0.2369], ["C", 0.5, 0.8333, 0.2369], ["C", 0.5, 0.3333, 0.2369], ["C", 0.6667, 0.6667, 0.2369], ["C", 0.8333, 0.0, 0.2369], ["C", 0.6667, 0.1667, 0.2369], ["C", 0.8333, 0.5, 0.2369], ["C", 0.0, 0.8333, 0.2369], ["C", 0.0, 0.3333, 0.2369], ["H", 0.1667, 0.6667, 0.2606], ["H", 0.3333, 0.0, 0.2606], ["H", 0.1667, 0.1667, 0.2606], ["H", 0.3333, 0.5, 0.2606], ["H", 0.5, 0.8333, 0.2606], ["H", 0.5, 0.3333, 0.2606], ["H", 0.6667, 0.6667, 0.2606], ["H", 0.8333, 0.0, 0.2606], ["H", 0.6667, 0.1667, 0.2606], ["H", 0.8333, 0.5, 0.2606], ["H", 0.0, 0.8333, 0.2606], ["H", 0.0, 0.3333, 0.2606], ["O", 0.9397, 0.2055, 0.8556], ["O", 0.9145, 0.9146, 0.8624], ["Er", 0.0456, 0.4458, 0.8642], ["Er", 0.0538, 0.2543, 0.731], ["Al", 0.6709, 0.6836, 0.667], ["O", 0.5398, 0.0751, 0.8526], ["O", 0.2705, 0.678, 0.7094], ["Er", 0.8662, 0.6934, 0.8814], ["Er", 0.8608, 0.4216, 0.7814], ["O", 0.6722, 0.2983, 0.8113], ["O", 0.8069, 0.6466, 0.6446], ["O", 0.3161, 0.1817, 0.9606], ["Al", 0.9817, 0.5121, 0.9269], ["Al", 0.5223, 0.2244, 0.8373], ["O", 0.7664, 0.5371, 0.7589], ["Er", 0.4915, 0.511, 0.8582], ["O", 0.2322, 0.9946, 0.8637], ["Er", 0.5056, 0.3314, 0.9229], ["O", 0.6345, 0.4085, 0.6981], ["Al", 0.977, 0.7997, 0.9453], ["O", 0.504, 0.5037, 0.9624], ["O", 0.679, 0.8278, 0.6439], ["O", 0.3135, 0.3585, 0.9164], ["O", 0.0191, 0.9981, 0.6408], ["O", 0.4765, 0.3006, 0.8665], ["Er", 0.1113, 0.1192, 0.8688], ["O", 0.3255, 0.6821, 0.6447], ["O", 0.5423, 0.7879, 0.8548], ["O", 0.4749, 0.1125, 0.9123], ["O", 0.8515, 0.0876, 0.7139], ["O", 0.284, 0.5332, 0.8609], ["Al", 0.3964, 0.018, 0.8793], ["O", 0.255, 0.3934, 0.7046], ["O", 0.435, 0.6618, 0.9134], ["O", 0.6174, 0.251, 0.751], ["O", 0.1577, 0.2062, 0.8251], ["Al", 0.3877, 0.7038, 0.8781], ["O", 0.2347, 0.4507, 0.7691], ["O", 0.4608, 0.4444, 0.8139], ["Al", 0.8541, 0.8473, 0.8265], ["O", 0.2262, 0.9557, 0.6962], ["O", 0.8221, 0.8054, 0.6918], ["O", 0.7397, 0.0109, 0.9112], ["O", 0.779, 0.9587, 0.8155], ["O", 0.0293, 0.4276, 0.8128], ["O", 0.0752, 0.5882, 0.7629], ["Er", 0.5216, 0.8318, 0.806], ["O", 0.1813, 0.3389, 0.6434], ["Er", 0.0136, 0.8875, 0.7196], ["Er", 0.697, 0.1726, 0.9329], ["O", 0.0828, 0.0802, 0.6928], ["O", 0.8256, 0.6709, 0.9655], ["Er", 0.2958, 0.2724, 0.7874], ["O", 0.498, 0.9858, 0.9625], ["O", 0.9866, 0.8338, 0.8068], ["O", 0.984, 0.4917, 0.9644], ["O", 0.3412, 0.8345, 0.8883], ["O", 0.6451, 0.5496, 0.8988], ["O", 0.7167, 0.6644, 0.8347], ["O", 0.152, 0.8355, 0.9632], ["Al", 0.177, 0.5534, 0.7901], ["O", 0.0109, 0.6365, 0.8555], ["O", 0.5212, 0.5181, 0.6427], ["Er", 0.4177, 0.3723, 0.679], ["O", 0.676, 0.314, 0.6444], ["O", 0.3991, 0.1431, 0.8046], ["Er", 0.9672, 0.1842, 0.8049], ["Al", 0.6235, 0.4091, 0.7366], ["Er", 0.3243, 0.8241, 0.9365], ["Al", 0.2812, 0.5048, 0.9333], ["Er", 0.6846, 0.0934, 0.7365], ["O", 0.0013, 0.5031, 0.6441], ["O", 0.8451, 0.3674, 0.9065], ["Al", 0.5492, 0.1628, 0.7851], ["O", 0.1447, 0.5243, 0.9136], ["O", 0.0002, 0.9856, 0.9645], ["Al", 0.0898, 0.6046, 0.7245], ["O", 0.805, 0.1489, 0.6439], ["O", 0.5319, 0.6039, 0.6945], ["Er", 0.6354, 0.6869, 0.9342], ["O", 0.9971, 0.6841, 0.9185], ["O", 0.8499, 0.1488, 0.9627], ["O", 0.5502, 0.7141, 0.7714], ["O", 0.476, 0.4202, 0.751], ["Er", 0.1513, 0.8185, 0.8294], ["O", 0.0846, 0.1364, 0.7647], ["O", 0.5787, 0.0595, 0.6932], ["Er", 0.853, 0.5154, 0.677], ["Er", 0.7322, 0.0147, 0.8646], ["Er", 0.3491, 0.8687, 0.677], ["Al", 0.8719, 0.0059, 0.9368], ["Er", 0.1744, 0.494, 0.6719], ["O", 0.5591, 0.0081, 0.778], ["Er", 0.637, 0.5866, 0.7887], ["O", 0.3205, 0.6499, 0.9634], ["O", 0.8781, 0.2444, 0.7639], ["O", 0.0454, 0.1233, 0.9165], ["Er", 0.8688, 0.0101, 0.6723], ["O", 0.1803, 0.8637, 0.6435], ["O", 0.9972, 0.4347, 0.7051], ["Al", 0.6448, 0.144, 0.6589], ["O", 0.4966, 0.0047, 0.6402], ["O", 0.9951, 0.682, 0.7087], ["O", 0.2826, 0.7245, 0.8077], ["O", 0.3254, 0.1689, 0.6452], ["Al", 0.1878, 0.2156, 0.9412], ["O", 0.1767, 0.3492, 0.9632], ["O", 0.6475, 0.3189, 0.9609], ["Al", 0.1694, 0.0186, 0.6642], ["O", 0.8638, 0.8352, 0.9203], ["O", 0.697, 0.8606, 0.9644], ["Er", 0.4067, 0.5779, 0.7341]]}, "definitions": "The barrier for holes is the channel's valence edge less the insulator's, and that for electrons is the insulator's conduction edge less the channel's. By our own rule, the glass's valence edge passes over one filled level for every 20 anions, which in oxides usually puts it 0.2 to 0.7 eV under the highest, and with nitrogen can put it further. Its conduction edge passes over up to as many empty levels that are spread over fewer than ten atoms.", "run_times": ["r²SCAN and HSE06 on the channel's crystal in our DFT code (8 atoms): 8 s on 16 vCPUs (Intel Xeon).", "melt, quench and vibrations of the glass with PET-MAD, 6 runs (105 atoms): 2,084 to 3,190 s each on 4 vCPUs (AMD EPYC).", "r²SCAN relaxation of the glass in our DFT code, 6 runs (105 atoms): 154 to 418 s each on 16 vCPUs (Intel Xeon).", "levels of the glass in our DFT code, once with HSE06 and twice with dielectric-dependent PBE0, 6 runs (105 atoms): 184 to 761 s each on 16 vCPUs (AMD EPYC, Intel Xeon).", "melt and quench of the insulator on the channel with PET-MAD, 10 runs (280 atoms): 566 to 3,637 s each on 16 vCPUs (AMD EPYC, Intel Xeon).", "r²SCAN relaxation of the stack in our DFT code, 10 runs (376 atoms): 188 to 374 s each on 16 vCPUs (AMD EPYC, Intel Xeon)."]}